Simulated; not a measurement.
{"formula": "LaMnRu", "space_group": "Imma", "property": "magnetic ground state among collinear orders", "method": {"name": "r²SCAN", "program": "dft", "known_error": "On metals of V to Ni other than oxides and halides in our tests, it told rightly whether a magnet has a net moment or is an antiferromagnet in 82 of 96, made strong magnets' net moments 14% too large on average, and gave moments to 13 of 22 that have no magnetic order. Its competing phases and elements may have used any of our builds. Put on one zero, their energies agreed within 0.13 meV per atom in nine of ten, but about one magnetic run in fifty ended in another state."}, "notes": ["The moments are spins alone, and a site's is that within a sphere whose radius is about 0.4 of its atom's shortest bond.", "Plain r²SCAN's moments in the antiferromagnetic metals that we tested were about right where the measured ones are large, but 1 to 2 μB too high where those are about 2 μB or less. Plain r²SCAN also gives moments, small or large, to many metals that have no magnetic order.", "r²SCAN's large moments on Mn made several metals' volumes over 5% too large in our tests."], "caution": "Some of these results are doubtful; see the notes after them.", "structure": {"cell": {"a": 6.021, "b": 5.868, "c": 6.826}, "sites": [["La", "4e", 0, 0.25, 0.6609], ["Mn", "4c", 0.25, 0.25, 0.25], ["Ru", "4a", 0, 0, 0]], "relaxed_in": "r²SCAN", "starting_structure": "a calculated one from the Alexandria database"}, "values": {"magnetic_order": "antiferromagnetic", "kind_of_order_is_decided_in_this_method": false, "net_moment_μB_per_formula_unit": 0.0, "site_moments_μB": {"Mn": [3.94, -3.94]}, "list_of_orders": [{"order": "the ground state's order (spins opposed in all of the Mn–Mn pairs at 3.01 Å and all at 4.50 Å)", "energy_meV_per_magnetic_atom": -18.7}, {"order": "parallel spins", "energy_meV_per_magnetic_atom": 0}, {"order": "spins opposed in none of the Mn–Mn pairs at 3.01 Å and half at 4.50 Å", "energy_meV_per_magnetic_atom": 12.1}, {"order": "spins opposed in half of the Mn–Mn pairs at 3.01 Å and half at 4.50 Å", "energy_meV_per_magnetic_atom": 14.0}]}, "ground_state": {"method": "r²SCAN", "program": "dft", "energy_above_hull_meV_per_atom": 72}, "notes_on_the_results": {"notes": ["By their coarse meshes of k-points, the list's energies can be several meV off.", "The magnetic order is undecided, since the lowest states are too close to rank with confidence. One of them has a net moment of 3.9 μB per formula unit, and the values are for another. Spins are opposed in all of the Mn–Mn pairs at 3.01 Å. The spins form alternating (101) layers, 2.3 Å apart.", "This is the lowest state found from 21 collinear starts. The list's distances and energies, per Mn, are from rougher runs with fewer k-points, on one structure close to the final one. With the two compared states relaxed and with the full k-points, this state lies 0.3 meV per Mn below parallel spins. The list leaves out further states, from +24 up."]}}